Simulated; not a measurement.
{"formula": "Co2Ni8Ge", "space_group": "C2/m", "property": "Bader charges", "method": {"name": "r²SCAN, with Bader's analysis of the density", "program": "our DFT code", "known_error": "In our tests on over 100 crystals, our DFT code's and VASP's mean charges of an element differed by 0.01 e in the median, and by about 0.3 e at most, in perchlorates, where our DFT code's match a calculation with all the electrons."}, "notes": ["A Bader charge is not an oxidation state: in a salt it's usually smaller, and in an alloy it also counts how the atoms share the space.", "Our own script averages the atoms' charges, and gives any maximum of the density on a bond between two like atoms of a non-metal or metalloid to those atoms.", "Electrons between the atoms, as in an electride, count as an atom's unless the density has a maximum there.", "The remaining notes are on the crystal's structure and ground state.", "r²SCAN puts the magnetic metals Cr, Fe and Co too low in energy beside many of their compounds, so one that has been made can seem unstable, most of all where that element is among its competing phases.", "r²SCAN can give a metal moments that are too large, or that the real one lacks, and can choose the wrong order."], "structure": {"cell": {"a": 12.67, "b": 3.524, "c": 5.469, "beta": 103.96}, "sites": [["Co", "4i", 0.2728, 0, 0.3675], ["Ni", "4i", 0.0912, 0, 0.4535], ["Ni", "4i", 0.1835, 0, 0.9105], ["Ni", "4i", 0.3617, 0, 0.8138], ["Ni", "4i", 0.4522, 0, 0.2747], ["Ge", "2a", 0, 0, 0]], "relaxed_in": "r²SCAN", "starting_structure": "a calculated one from the Alexandria database"}, "values": {"mean_charges_e": {"Co": 0.19, "Ni": -0.07, "Ge": 0.15}, "mean_basin_volumes_Å3": {"Co": 10.4, "Ni": 10.7, "Ge": 12.4}}, "ground_state": {"method": "r²SCAN", "program": "our DFT code", "energy_above_hull_meV_per_atom": 41, "magnetic_order": "ferromagnetic"}, "run_times": {"this_property": ["Our DFT code, r²SCAN single point with Bader charges (11 atoms, 800 k-points, spin-polarised): 83 s on 16 vCPUs (AMD EPYC)."]}}